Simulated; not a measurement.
{"formula": "WMn5", "space_group": "F-43m", "property": "orbital make-up of the electronic states", "method": {"name": "r²SCAN, with Löwdin's projections of the states", "program": "our DFT code", "known_error": "In our tests on 61 crystals, our DFT code and VASP agreed within 0.05 eV on a centre and 1 point on a share nine times in ten, but another choice of orbitals often changes a share by 10 to 60% of itself, and typically moves a centre by 0.1 eV, or by 0.3 for an early metal's d and 0.7 for a metal's p."}, "notes": ["Our DFT code projects the states on free atoms' orbitals, made orthogonal by Löwdin's method, and our own script averages over energy, so counts and shares are approximate.", "A shell's centre is the mean energy of the middle 80% of its filled states, over all its element's atoms, and its marks are the means around their 10% and 90% points. Its count includes its share of the bonds, so a formally empty shell has one too.", "Energies are from the Fermi level, and states are counted down to −12 eV, or −17 for W 5d. A shell may have gaps between its marks, so its centre is a mean and needn't be a level. Weight in a distant band can pull a mark far out, and the centre too.", "Densities of states are of both spins, and are converged to about 5%, except beside narrow peaks and in dips. Those at the Fermi level are averaged over about 0.1 eV, so beside a steep edge they take in its tail.", "The rest of the states lies in shells that aren't named, such as most elements' outer s, or in no orbital, as between the atoms. Most metals' empty p shells aren't projected on, so their neighbours' counts and shares take in part of that weight.", "These states are calculated without spin–orbit coupling, which would split W 5d.", "The remaining notes are on the crystal's structure and ground state.", "r²SCAN can give a metal moments that are too large, or that the real one lacks, and can choose the wrong order.", "r²SCAN's large moments on Mn made several metals' volumes over 5% too large in our tests."], "caution": "The crystal's structure or ground state is in some doubt; see the notes after the results.", "values": {"filled_shells": {"W 5d": {"electrons_per_atom": 5.2, "centre_eV": -2.58, "lower_mark_eV": -4.7, "upper_mark_eV": -0.9}, "Mn 3d": {"electrons_per_atom": 5.8, "centre_eV": -2.54, "lower_mark_eV": -4.5, "upper_mark_eV": -0.8}}, "states_at_the_fermi_level_per_eV_per_atom": 0.69, "mean_states_per_eV_per_atom_in_ranges_from_the_fermi_level": {"−1.5 to 0 eV": 1.06, "−0.3 to 0 eV": 0.66, "0 to 0.3 eV": 0.73, "0 to 1.5 eV": 1.01}, "shares_at_the_fermi_level_percent": {"Mn 3d": 75, "W 5d": 13, "the rest": 12}, "states_at_the_fermi_level_per_eV_per_atom_of_its_element": {"W 5d": 0.54, "Mn 3d": 0.62}}, "structure": {"cell": {"a": 6.747}, "sites": [["W", "4a", 0, 0, 0], ["Mn", "4c", 0.25, 0.25, 0.25], ["Mn", "16e", 0.6234, 0.6234, 0.6234]], "relaxed_in": "r²SCAN", "starting_structure": "a calculated one from the Alexandria database"}, "ground_state": {"method": "r²SCAN", "program": "our DFT code", "energy_above_hull_meV_per_atom": 147, "magnetic_order": "antiferromagnetic"}, "notes_on_the_results": {"notes": ["Within 1.5 eV of the Fermi level the density of states, per eV and atom and averaged over about 0.1 eV, is highest (1.66) at the lower end of that range. Within 1.5 eV of the Fermi level it is lowest (0.49) at −0.50 eV.", "The remaining notes are on the crystal's structure and ground state.", "In its magnetic order, a distortion strains the crystal by up to 1.3% and shifts atoms by up to 0.04 Å, which is averaged out in the structure that is given."]}, "run_times": {"this_property": ["Our DFT code, r²SCAN single point with density of states (12 atoms, 384 k-points, 1,960-point k-mesh for the density of states, spin-polarised): 66 s on 16 vCPUs (AMD EPYC)."]}}